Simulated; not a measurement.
{"formula": "Ta8CN7", "space_group": "Fm-3m", "property": "Bader charges", "method": {"name": "r²SCAN, with Bader's analysis of the density", "program": "our DFT code", "known_error": "In our tests on over 100 crystals, our DFT code's and VASP's mean charges of an element differed by 0.01 e in the median, and by about 0.3 e at most, in perchlorates, where our DFT code's match a calculation with all the electrons."}, "notes": ["A Bader charge is not an oxidation state: in a salt it's usually smaller, and in an alloy it also counts how the atoms share the space.", "Our own script averages the atoms' charges, and gives any maximum of the density on a bond between two like atoms of a non-metal or metalloid to those atoms.", "Electrons between the atoms, as in an electride, count as an atom's unless the density has a maximum there.", "The values leave out spin–orbit coupling."], "structure": {"cell": {"a": 8.817}, "sites": [["Ta", "8c", 0.25, 0.25, 0.25], ["Ta", "24e", 0.2426, 0, 0], ["C", "4a", 0, 0, 0], ["N", "4b", 0.5, 0.5, 0.5], ["N", "24d", 0, 0.25, 0.25]], "relaxed_in": "r²SCAN", "starting_structure": "an ordered model of a disordered alloy, made by putting other elements into a structure from the Materials Project or the Crystallography Open Database and relaxing it with the learned potential PET-OMat"}, "values": {"mean_charges_e": {"Ta": 1.95, "C": -2.17, "N": -1.92}, "mean_basin_volumes_Å3": {"Ta": 10.9, "C": 10.5, "N": 10.5}}, "ground_state": {"method": "r²SCAN", "program": "our DFT code", "energy_above_hull_meV_per_atom": 325, "magnetic_order": "none"}, "run_times": {"this_property": ["Our DFT code, r²SCAN single point with Bader charges (16 atoms, 11×11×11 k-mesh): 25 s on 4 vCPUs (AMD EPYC)."]}}